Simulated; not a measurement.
{"formula": "Ca4Ni3Ga", "space_group": "Pmm2", "property": "optical response and colour of a metal", "method": {"name": "r²SCAN", "program": "dft", "known_error": "In our tests on 21 metals, its reflectance near 633 nm missed the measured one by 4 percentage points in the median, but by 19 to 28 in copper, TiN and AuAl₂, and in an earlier test by 38 in VN."}, "notes": ["The spectrum is that of independent particles, without local fields or spin–orbit coupling. The free electrons' damping isn't calculated, but taken as 0.1 eV. The transitions between bands are smeared by 0.1 eV, and their lifetimes, which would smooth peaks and dips, are left out.", "A reflectance is a flat surface's at normal incidence, and the colour is that of its mirror reflection in daylight. They and ε are means over polarisations. The film is free-standing and has that mean ε, and the sunlight is AM1.5G. The sphere is far smaller than the wavelength, and a value for a range is a mean over photon energy.", "The lowest plasmon is taken as the first energy at which ε₁ rises through zero with an ε₂ under 2, or under 5 if that zero is sharp. The strongest peak of energy loss can lie far higher."], "structure": {"cell": {"a": 4.115, "b": 4.313, "c": 10.38}, "sites": [["Ca", "1a", 0, 0, 0], ["Ca", "1b", 0, 0.5, 0.4935], ["Ca", "1c", 0.5, 0, 0.6971], ["Ca", "1d", 0.5, 0.5, 0.2204], ["Ni", "1a", 0, 0, 0.3116], ["Ni", "1b", 0, 0.5, 0.7989], ["Ni", "1c", 0.5, 0, 0.3999], ["Ga", "1d", 0.5, 0.5, 0.9045]], "relaxed_in": "r²SCAN", "starting_structure": "a calculated one from the Alexandria database"}, "values": {"unscreened_plasma_energy_of_free_electrons_eV": 3.12, "least_unscreened_plasma_energy_over_polarisations_eV": 1.41, "polarisation_of_plasmon_and_onset": "along a", "lowest_plasmon_eV": 7.05, "interband_onset_eV": null, "reflectance_percent": {"450 nm": 52, "550 nm": 53, "633 nm": 54, "650 nm": 54}, "permittivity_at_633_nm": {"ε1": -3.7, "ε2": 14}, "interband_ε2": {"0.5 eV": 49, "0.75 eV": 37, "1 eV": 28, "1.25 eV": 17, "1.5 eV": 19, "2 eV": 13, "3 eV": 7.8, "5 eV": 2.7}, "plasmonic_quality_−ε1/ε2_at_633_nm": 0.27, "colour_CIELAB": {"L*": 78, "a*": 0, "b*": 1, "C*": 1}, "sunlight_absorbed_by_an_opaque_piece_percent": 42, "daylight_through_a_10_nm_film_percent": 33, "width_of_hyperbolic_range_eV": 0.0, "absorption_of_a_small_sphere_in_water_um2_per_um3": {"400 to 700 nm": 22, "700 to 1350 nm": 7.1}, "mean_interband_ε2_from_800_to_2500_nm": 28}, "ground_state": {"method": "r²SCAN", "program": "dft", "energy_above_hull_meV_per_atom": 56, "magnetic_order": "none"}, "notes_on_the_results": {"notes": ["The free electrons' plasma energy is 3.12 eV (4.0 along a, 3.3 along b and 1.4 along c). The plasmon is given for light polarised along a, where the crystal conducts best. With the transitions between bands, the lowest plasmon lies at 7.05 eV, where that polarisation's ε₁ rises through zero and ε₂, with the free electrons' part, is 1.8. By axis, the lowest plasmons are: 7.05 eV along a, none under 8 eV (a zero at 1.34 eV is too damped) along b and none under 8 eV (a zero at 0.12 eV is too damped) along c.", "For light polarised along a, the ε₂ of the transitions between bands is already over 1 at 0.3 eV, the lowest energy that is looked at, so no onset is given. A clear window, in which it stays under 1 just above the plasmon, is looked for only where the plasmon lies under 5 eV.", "At 633 nm, by axis, ε is −11 + 15i along a, −1.3 + 12i along b and 1.2 + 15i along c. Depending on the polarisation, it reflects 67% along a, 47% along b and 47% along c, a contrast of 20 points.", "Between 0.5 and 5 eV, a small sphere of it in water absorbs with its most prominent peak at 4.15 eV, where its cross-section for each volume is 120 μm² per μm³ and ε is −3.0 + 1.9i for the polarisation that absorbs most. The sphere's plasmon needs ε₁ near −3.5 and a small ε₂.", "From 6.34 eV to 7.48 eV, ε₁ is negative for one polarisation and positive for another, and that is the widest of several such stretches. But to count as hyperbolic it has to be larger in size than ε₂ in both, and no such range is 0.05 eV wide. Within that stretch it comes nearest at 7.32 eV, where ε is 0.23 + 2.1i along a, 0.07 + 3.2i along b and −0.31 + 2.4i along c."]}, "run_times": {"this_property": ["r²SCAN single point with independent-particle optics (8 atoms, 336 k-points, 168-point k-mesh for the optics, 142 bands, k·p interpolation between the k-points): 3.1 min on 4 vCPUs (Intel Xeon)."]}}